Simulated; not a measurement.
{"step": "SiH3Cl* → SiH3* + Cl*", "covered_by": "Cl*, 14 in the cell, or 8.8 a nm²", "face": "MnP-type RhSi(011)", "about": "Part of a network of reactions for the thermal atomic layer deposition of RhSi on itself. The slab was cut from the crystal at rev-vdW-DF2's lattice (a = 5.570, b = 3.107, c = 6.393 Å), and is 7.0 Å thick, with its lowest 50% of atoms held and Si outermost. In rev-vdW-DF2 it had the lowest surface energy of 38 endings of 9 low-index faces that aren't polar, each in its smallest cell, at chemical potentials midway between those of the film's equilibria with its two neighbouring solids. In rev-vdW-DF2's tests of this slab with Cl, CO and an adatom, a finer k-mesh than the energies' moved an energy of adsorption by up to 0.02 eV (1.2%), and more held layers by 0.05 eV (3.8%), where the percentages are of those energies' mean size. The film is taken to be this form of the crystal, though it may grow in another, or be amorphous.", "method": "Plane-wave PAW DFT in our DFT code. rev-vdW-DF2 made the structures and vibrations, from starts that learned potentials proposed, and r²SCAN+rVV10, optB88-vdW and RPBE are single points on those structures. optB88-vdW is close kin to rev-vdW-DF2, so their agreement shows little. RPBE has no dispersion, so it binds large fragments too weakly, to the slab and to each other. A star marks what is adsorbed. Energies are electronic, with no zero-point energy unless they say so. PET-MAD ran with D3 dispersion. The slab is Rh48Si48, with its lowest 48 atoms held, in a cell of 1.58 nm² by 25 Å, with a dipole correction. Its k-mesh is 2×2 shifted for structures and 2×2 shifted for energies, which are extrapolated from a Gaussian smearing of 0.2 eV. Each energy had a search for lower electronic states. rev-vdW-DF2's also tested for a magnet, and the other methods have spin only where it found one. In a bond or a structure the slab's atoms are marked (s) and the layer's (l), and z is from the slab's highest atom under the layer alone. Atoms count as bonded within 1.22 times the sum of their covalent radii plus 0.1 Å, and hollows of different stacking aren't told apart. Wavenumbers are with the slab held still, so by the reduced mass the stretch of a bond to one of its atoms is too low, by up to about half where that atom is much the lighter. The layer is held still too, so the stretch of a heavy atom's bond to one of its light atoms can be several times too low. The layer's copies are spectators, and whatever the equation names is added to them. Every structure has that same count, which stay whole on the slab but are arranged anew, and its energy is taken against the layer alone, as its own search arranged it, which needn't be the lowest way. What is added can squeeze the spectators into the rest of a small cell, which can cost more than on a wide face at this coverage. Only a metal atom that is added, bare or in a complex, may bond to spectators, and not if one of its ligands is their like. Any other bond to one counts as another species, and so as another step. Whether such a layer would form, or last at a process's temperature, isn't tested here. Each reactant and product is at its lowest found, in a cell of its own with the whole layer. But SiH3Cl* was sought by landing the free molecule, so a lower form may lie behind a barrier. A path may pass through such a form, and the values still count from the given one.", "the_layer_alone_in_rev-vdW-DF2": {"copies_by_their_bonds": {"Cl to 1 Si": 8, "Cl to 2 Rh": 6}}, "search": "The learned potential PET-MAD began 18 scans and 40 guesses with the bonds half made, tried tops in 112 further arrangements of the spectators, and refined the lowest. DFT tried 3 of its lowest paths, and a lower one may exist. Moves between sites, of the spectators too, are taken to be faster than the step.", "known_errors": ["Against 15 barriers of small molecules on Ru, Rh, Ir and NiAl, derived from measurements (three are those of functionals that match molecular beams, one of them RPBE), the mean absolute error was 0.41 eV (46% of the mean size) in rev-vdW-DF2, 0.50 (55%) in r²SCAN+rVV10, 0.35 (39%) in optB88-vdW and 0.16 (18%) in RPBE. On average rev-vdW-DF2 put the 7 from the gas 0.56 eV (77%) too low, the 5 splittings on the surface 0.29 eV (31%) too low and the 3 recombinations 0.28 eV (22%) too high. In rev-vdW-DF2, 29 differences between them of over 0.2 eV (0.87 on average) were 58% off, and 86% had the right sign. So rev-vdW-DF2 missed our pass mark (0.2 eV and 25%, with differences under 50% off and 85% right in sign). RPBE met it. Trends between faces are barely tested. No measured case had a halogen, a precursor or a large ligand, or was on Mo or a silicide.", "That check is of clean faces. Among spectators only two values were checked, water's binding among O on Ru and CO's barrier to burning among O on Rh (with 0.44 of a layer, against the measured 0.5), and the mean absolute error was 0.18 eV (20% of the mean size) in rev-vdW-DF2, 0.33 (37%) in r²SCAN+rVV10, 0.18 (21%) in optB88-vdW and 0.27 (30%) in RPBE. These are too few for a pass.", "A lower arrangement may exist. A fragment that is no step's reactant has seldom had such a start.", "Of 161 random states and tops on covered faces, a search twice as long from another seed found one lower by over 0.1 eV for 29 (18%), by 1.12 eV at most, and only a higher one for 25. It found one for 1 of the 2 that had none.", "In 14 random cases with no spin in the narrower cells, VASP's r²SCAN+rVV10 gave the saddles' heights over their two ends within 0.008 eV of this program's on average (1.0% of their mean size), and 0.04 eV at worst."], "outcome": "The top is a saddle that was converged on DFT's forces, with a negative curvature along its mode. DFT relaxations from its two sides gave the structures before and after it. Those could stop at 0.05 eV/Å, so either may be a shelf and no true minimum.", "top_above_the_reactants_eV": {"covered": {"rev-vdW-DF2": 1.49, "r²SCAN+rVV10": 1.65, "optB88-vdW": 1.61, "RPBE": 2.62, "range": "1.13 eV, 61% of their mean size (0.16 eV without RPBE)"}, "clean": {"rev-vdW-DF2": 0.0, "r²SCAN+rVV10": 0.01, "optB88-vdW": 0.01, "RPBE": 0.04}}, "top_above_the_free_molecule_eV": {"covered": {"rev-vdW-DF2": 1.22, "r²SCAN+rVV10": 1.34, "optB88-vdW": 1.24, "RPBE": 2.88, "range": "1.66 eV, 99% of their mean size (0.12 eV without RPBE)", "signs": "agree"}, "clean": {"rev-vdW-DF2": -0.61, "r²SCAN+rVV10": -0.68, "optB88-vdW": -0.54, "RPBE": 0.12}}, "top_above_the_products_eV": {"covered": {"rev-vdW-DF2": 1.83, "r²SCAN+rVV10": 2.06, "optB88-vdW": 1.65, "RPBE": 1.71, "range": "0.41 eV, 23% of their mean size (0.41 eV without RPBE)"}, "clean": {"rev-vdW-DF2": 1.13, "r²SCAN+rVV10": 1.25, "optB88-vdW": 1.13, "RPBE": 1.12}}, "reaction_energy_eV": {"covered": {"rev-vdW-DF2": -0.33, "r²SCAN+rVV10": -0.41, "optB88-vdW": -0.04, "RPBE": 0.91, "range": "1.32 eV, 312% of their mean size (0.37 eV without RPBE)", "signs": "differ, but only by RPBE's"}, "clean": {"rev-vdW-DF2": -1.13, "r²SCAN+rVV10": -1.23, "optB88-vdW": -1.12, "RPBE": -1.08}}, "rise_of_the_top_from_the_clean_face_eV": {"rev-vdW-DF2": 1.83, "r²SCAN+rVV10": 2.03, "optB88-vdW": 1.78, "RPBE": 2.76, "range": "0.98 eV, 47% of their mean size (0.25 eV without RPBE)", "signs": "agree"}, "rates": {"about": "By transition-state theory, at kT/h over the highest in free energy of the top and the two sides, with no tunnelling, diffusion or count of equivalent paths. Where two fragments meet, a constant is per site, and is to be multiplied by both coverages. The adsorbate's atoms vibrate harmonically on a rigid slab, with imaginary modes and those under 50 cm⁻¹ raised to that, which understates the entropy of what is loosely bound. They leave out the layer's own vibrations and the entropy of its arrangements.", "°C": [200, 300, 400], "forward": {"rev-vdW-DF2_zero_point_change_to_the_top_eV": -0.04, "rev-vdW-DF2_prefactor_over_the_top_at_300_°C_per_s": "3.1e+11", "log10_rate_constant_per_s": {"rev-vdW-DF2": [-4.0, -1.3, 0.6], "r²SCAN+rVV10": [-5.7, -2.6, -0.5], "optB88-vdW": [-5.3, -2.3, -0.2], "RPBE": [-16.1, -11.2, -7.8], "range": [12.1, 9.9, 8.4], "range_without_RPBE": [1.7, 1.3, 1.1]}}, "backward": {"rev-vdW-DF2_zero_point_change_to_the_top_eV": -0.03, "rev-vdW-DF2_prefactor_over_the_top_at_300_°C_per_s": "3.8e+13", "log10_rate_constant_per_s": {"rev-vdW-DF2": [-5.6, -2.2, 0.2], "r²SCAN+rVV10": [-8.2, -4.3, -1.6], "optB88-vdW": [-3.8, -0.7, 1.5], "RPBE": [-4.4, -1.2, 1.0], "range": [4.4, 3.6, 3.1], "range_without_RPBE": [4.4, 3.6, 3.1]}}, "from_the_gas": {"about": "Of an ideal gas that is trapped at every collision, and then either leaves or takes this step, on 15 sites a nm². It assumes a free way to where the path begins, which may be a ready hole in the layer, so the real chance may be orders of magnitude lower.", "collisions_per_site_and_s_at_10_Pa": [9900.0, 9000.0, 8300.0], "log10_chance_per_collision_if_the_way_in_is_free": {"rev-vdW-DF2": [-17.0, -14.6, -12.9], "r²SCAN+rVV10": [-18.3, -15.7, -13.8], "optB88-vdW": [-17.3, -14.8, -13.0], "RPBE": [-34.7, -29.2, -25.3], "range": [17.7, 14.6, 12.4], "range_without_RPBE": [1.3, 1.1, 0.9]}}}, "in_rev-vdW-DF2": {"apart": {"SiH3Cl*": "it lies clear of the slab", "Cl*": "Cl to 2 Rh", "SiH3*": "Si to 2 Rh; H to 1 Rh"}, "along_the_path": {"before": {"eV_against_the_top_on_the_structures_mesh": -1.06, "parting_Si1–Cl5_Å": 2.04, "bonded": "H to 1 Si"}, "top": {"eV_against_the_top_on_the_structures_mesh": 0.0, "parting_Si1–Cl5_Å": 2.36, "bonded": "Si to 1 Si; Cl to 2 Rh"}, "after": {"eV_against_the_top_on_the_structures_mesh": -0.78, "parting_Si1–Cl5_Å": 3.3, "bonded": "Si to 1 Si; Cl to 2 Rh"}}, "at_the_top": {"bonds_to_the_slab_Å": {"Si1–Si(s)": [2.72], "Cl5–Rh(s)": [2.63, 2.68]}, "own_bonds_Å": {"Si1–H2": 1.48, "Si1–H3": 1.49, "Si1–H4": 1.5, "Si1–Cl5": 2.36}, "bader_charge_e": 0.02, "bader_charges_e": {"Si1": 2.35, "H2": -0.62, "H3": -0.61, "H4": -0.58, "Cl5": -0.53}, "work_function_eV": {"the_layer_alone": 6.07, "with_it": 5.81}, "wavenumbers_cm-1": "217i 79 115 140 160 207 240 449 527 815 872 916 2080 2160 2224", "to_the_nearest_spectators_Å": ["H4–Cl(l) 2.57", "Si1–Cl(l) 3.05", "Cl5–Cl(l) 3.43"], "structure_Å": "Si1 0.00 0.00 2.45; H2 -0.35 1.37 2.90; H3 0.86 -0.71 3.43; H4 -1.23 -0.84 2.29; Cl5 1.97 0.51 1.25; Si(s) -0.78 0.27 -0.14; Rh(s) 1.21 1.46 -1.07; Rh(s) 3.27 -0.51 -0.86; Cl(l) -3.16 -2.53 2.03; Cl(l) 0.41 -2.67 1.04; Cl(l) 0.74 3.61 2.04"}}, "notes": ["SiH3Cl* is bound differently on the clean face (Si to 1 Rh; H to 1 Rh), so the two faces' values are of unlike states.", "On the clean face, the saddle's mode hardly changes the reacting Si–Cl distance, so it's mainly another motion, such as a turn, a slide or an approach to the slab.", "The two faces' tops are bound in unlike ways, so their difference includes a change of path.", "In RPBE the reactant lies above the free molecule at this structure, so barriers and rates from that state mean little there."], "doubts": ["Some of these results are doubtful; see the notes after them."], "notes_on_the_results": {"doubts": ["In rev-vdW-DF2 3 of 5 starts of SiH3Cl* on the clean face didn't stay as they were. The lowest of those became SiH2* + Cl* + H*, 1.19 eV below the given state, which may be short-lived.", "In rev-vdW-DF2 1 of 5 starts of SiH3* on the clean face didn't stay as they were. The lowest of those became SiH2* + H*, 0.12 eV below the given state, which may be short-lived."]}, "run_times": ["a search for a fragment's layers with the learned potential PET-MAD (116 atoms): 2,883 s on 16 vCPUs (AMD EPYC).", "anneals by molecular dynamics, and relaxations with a learned potential, and not DFT (110 atoms): 41 s on one shared H100.", "relaxations with a learned potential, and not DFT (110 atoms): 1 s on one shared H100.", "rev-vdW-DF2 relaxation of a slab in our DFT code, 4 runs (110 atoms): 100 to 126 s each on 16 vCPUs (AMD EPYC).", "rev-vdW-DF2 single point on a slab in our DFT code, with a search for lower electronic states, 4 runs (110 to 115 atoms): 44 to 352 s each on 16 vCPUs (AMD EPYC, Intel Xeon).", "a search for a fragment's poses with the learned potential PET-MAD (101 atoms): 338 s on 16 vCPUs (AMD EPYC).", "a search for a step's saddles with the learned potential PET-MAD, 2 runs (101 to 115 atoms): 1,450 to 3,584 s each on 16 vCPUs (AMD EPYC, Intel Xeon).", "a search for a fragment's poses among spectators with the learned potential PET-MAD (115 atoms): 386 s on 16 vCPUs (AMD EPYC).", "rev-vdW-DF2 search for a saddle and its ends in our DFT code, with the learned potential PET-MAD choosing the steps (115 atoms): 1,216 s on 16 vCPUs (AMD EPYC).", "r²SCAN+rVV10 single point on a slab in our DFT code, with a search for lower electronic states, 2 runs (110 to 115 atoms): 350 to 639 s each on 16 vCPUs (Intel Xeon).", "optB88-vdW single point on a slab in our DFT code, with a search for lower electronic states, 2 runs (110 to 115 atoms): 144 to 150 s each on 16 vCPUs (Intel Xeon).", "RPBE single point on a slab in our DFT code, with a search for lower electronic states, 2 runs (110 to 115 atoms): 61 to 75 s each on 16 vCPUs (Intel Xeon).", "rev-vdW-DF2 force constants of an adsorbate by finite differences in our DFT code (115 atoms): 1,169 s on 16 vCPUs (Intel Xeon)."]}